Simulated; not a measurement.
{"formula": "TlFeMo2O8", "space_group": "P-3m1", "property": "refractive index and optical absorption", "method": {"name": "r²SCAN+U by independent particles, moved to HSE06's gap, without excitons, local fields, phonons or spin–orbit coupling", "program": "dft", "known_error": "We have no test on magnets, and in our tests on 54 other crystals with direct gaps over 1.2 eV, it missed the refractive index measured below the gap by 3% on average."}, "notes": ["In a magnet one shift for all transitions is crude, and those within an ion's own shell, which colour many such crystals, are missing. If p, d or f levels of Tl form a band edge, spin–orbit coupling mixes them, which can brighten a weak or forbidden transition, though not one that parity forbids, and can shrink the spread between polarisations.", "The onsets share the error of HSE06's gap. In our tests on 44 magnetic insulators of 3d metals, HSE06 missed the measured gap, mostly an edge of absorption, by 0.7 eV on average, and was usually too wide.", "The remaining notes are on the crystal's structure and ground state.", "In our tests on oxides, the gap in r²SCAN with a U missed measured ones by 0.5 eV on average, and was about as often too wide as too narrow.", "r²SCAN+U can choose the wrong magnetic order, or give one to a crystal that really has none."], "caution": "Some of these results are doubtful; see the notes after them.", "values": {"refractive_index_at_long_wavelengths": 2.02, "electronic_permittivity": 4.08, "refractive_index_at_589_nm": 2.09, "refractive_index_at_589_nm_by_polarisation": {"across c": 2.09, "along c": 2.1}, "birefringence_at_long_wavelengths": 0.018, "birefringence_at_589_nm": 0.014, "abbe_number": 18, "onset_of_direct_absorption_at_1_per_μm_eV": 3.75, "onset_above_band_gap_eV": 0.18, "onset_of_direct_absorption_at_10_per_μm_eV": 3.88, "direct_absorption_at_589_nm_per_μm": 0, "efficiency_of_an_ideal_solar_cell_0.5_μm_thick_by_direct_absorption_percent": 0.6}, "structure": {"cell": {"a": 5.708, "c": 7.345}, "sites": [["Tl", "1a", 0, 0, 0], ["Fe", "1b", 0, 0, 0.5], ["Mo", "2d", "1/3", "2/3", 0.2627], ["O", "2d", "1/3", "2/3", 0.0281], ["O", "6i", 0.1623, 0.8377, 0.3387]], "relaxed_in": "r²SCAN+U (U = 2.5 eV on Fe and 2.7 eV on Mo)", "starting_structure": "a calculated one from the Open Quantum Materials Database"}, "ground_state": {"method": "r²SCAN+U", "program": "dft", "energy_above_hull_meV_per_atom": 8, "magnetic_order": "antiferromagnetic", "kind_of_order_is_decided_in_this_method": false}, "notes_on_the_results": {"notes": ["Every transition is moved up by 0.74 eV, which makes the least direct gap 3.61 eV, as in HSE06. The band gap in HSE06 is 3.57 eV, and without phonons nothing is absorbed between the two.", "The transition across r²SCAN+U's least direct gap is weak: its Kane energy 2|p|²/m is 0.14 eV, as a mean over polarisations (0.19 across c and 0.02 along c). The first transition at that point whose mean Kane energy is 1 eV or more lies 1.95 eV higher.", "Some polarisation reaches 1 per μm at 3.62 eV, and at 3.77 eV all of them do, a spread of 0.14 eV. In between, the strongest absorption falls back to 1.8 per μm, at 3.74 eV.", "Up to 11 eV, the mean ε₂, smoothed by 0.1 eV, has peaks of 2.7 at 4.5 eV, 6.4 at 5.9 eV and 6.3 at 8.4 eV.", "The order of its spins splits polarisations that the given structure makes alike, so the spread of the onsets is unsure, and the birefringence may owe something to that order.", "The remaining notes are on the crystal's structure and ground state.", "The crystal lies 8 meV per atom above another structure of this formula, one from the Materials Project in space group Pnma.", "The magnetic order is undecided, since the lowest states are too close to rank with confidence.", "The gap depends on the order: in r²SCAN+U and on the same k-points, another state, with a net moment of 5.0 μB per formula unit, has a gap that is 0.23 eV narrower."]}, "run_times": {"this_property": ["HSE06 single point with band energies (24 atoms, 30 k-points, bands at 7 k-points, spin-polarised): 2.6 min on 16 vCPUs (Intel Xeon).", "r²SCAN+U single point with independent-particle optics (24 atoms, 144 k-points, 218 bands, k·p interpolation between the k-points, spin-polarised): 3.5 min on 16 vCPUs (Intel Xeon).", "r²SCAN+U single point with independent-particle optics (24 atoms, 144 k-points, 1 k-point for the optics, 71 empty bands, spin-polarised): 51 s on 16 vCPUs (Intel Xeon).", "Together these used 1.9 vCPU-hours."]}}